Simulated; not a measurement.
{"formula": "CsTlF3", "space_group": "Fm-3m", "property": "orbital make-up of the electronic states", "method": {"name": "r²SCAN, with Löwdin's projections of the states", "program": "our DFT code", "known_error": "In our tests on 61 crystals, our DFT code and VASP agreed within 0.05 eV on a centre and 1 point on a share nine times in ten, but another choice of orbitals often changes a share by 10 to 60% of itself, and typically moves a centre by 0.1 eV, or by 0.3 for an early metal's d and 0.7 for a metal's p."}, "notes": ["Our DFT code projects the states on free atoms' orbitals, made orthogonal by Löwdin's method, and our own script averages over energy, so counts and shares are approximate.", "A shell's centre is the mean energy of the middle 80% of its filled states, over all its element's atoms, and its marks are the means around their 10% and 90% points. Its count includes its share of the bonds, so a formally empty shell has one too.", "What a shell has below the lowest energy that is counted, as in the 2s bands of N, O and F, is left out, so its count can be short.", "Energies are from the valence-band top, and states are counted down to −12 eV, or −17 for Cs 5p and Tl 6s. A shell may have gaps between its marks, so its centre is a mean and needn't be a level. Weight in a distant band can pull a mark far out, and the centre too.", "The shares of the highest filled and the lowest empty state are means over any states that are degenerate with them. Those within 0.3 eV can differ, since a flatter band nearby can outweigh that state.", "The rest of the states lies in shells that aren't named, such as most elements' outer s, or in no orbital, as between the atoms. Most metals' empty p shells aren't projected on, so their neighbours' counts and shares take in part of that weight.", "The empty d shell of Cs isn't projected on, so the other atoms' shares take in part of that weight.", "These states are calculated without spin–orbit coupling, which would split Cs 5p and Tl 6p.", "The remaining notes are on the crystal's structure and ground state.", "The gap of a halide in r²SCAN is typically 25 to 35% too narrow, by our tests."], "structure": {"cell": {"a": 9.574}, "sites": [["Cs", "8c", 0.25, 0.25, 0.25], ["Tl", "4a", 0, 0, 0], ["Tl", "4b", 0.5, 0.5, 0.5], ["F", "24e", 0.2269, 0, 0]], "relaxed_in": "r²SCAN", "starting_structure": "a calculated one from the Materials Project"}, "values": {"filled_shells": {"Cs 5p": {"electrons_per_atom": 5.9, "centre_eV": -7.01, "lower_mark_eV": -7.1, "upper_mark_eV": -6.7}, "Tl 6s": {"electrons_per_atom": 1.2, "centre_eV": -3.33, "lower_mark_eV": -6.4, "upper_mark_eV": -0.2}, "Tl 6p": {"electrons_per_atom": 0.5, "centre_eV": -4.16, "lower_mark_eV": -7.0, "upper_mark_eV": -2.5}, "F 2p": {"electrons_per_atom": 5.7, "centre_eV": -3.07, "lower_mark_eV": -4.9, "upper_mark_eV": -2.5}}, "shares_within_0.3_eV_of_the_valence_band_top_percent": {"Tl 6s": 49, "F 2p": 44, "Tl 6p": 1, "the rest": 5}, "shares_within_0.3_eV_of_the_conduction_band_bottom_percent": {"Tl 6s": 48, "F 2p": 26, "Tl 6p": 13, "the rest": 12}, "shares_of_the_highest_filled_state_percent": {"Tl 6s": 48, "F 2p": 47, "the rest": 5}, "shares_of_the_lowest_empty_state_percent": {"Tl 6s": 45, "F 2p": 24, "Tl 6p": 17, "the rest": 14}}, "ground_state": {"method": "r²SCAN", "program": "our DFT code", "energy_above_hull_meV_per_atom": 0, "magnetic_order": "none"}, "notes_on_the_results": {"notes": ["The highest energy at which Cs 5p holds most of the states is −6.83 eV, with no empty range between that and the next filled states."]}, "run_times": {"this_property": ["Our DFT code, r²SCAN single point with density of states (10 atoms, 5×5×5 k-mesh, 10×10×10 k-mesh for the density of states): 6 s on 16 vCPUs (AMD EPYC)."]}}